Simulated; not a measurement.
{"formula": "C2H6KNO4S2", "space_group": "P2_1/c", "property": "spin–orbit splittings at the band edges", "method": {"name": "r²SCAN with spin–orbit coupling", "program": "dft", "known_error": "In our tests on 11 semiconductors with no atom heavier than tellurium, r²SCAN's split-off energies were typically 5% under the measured ones (in Carrier and Wei, arXiv:cond-mat/0403409), while its gaps are usually too narrow, and its spin splittings have had only one test against measurement (Sakano et al., arXiv:1205.3005)."}, "notes": ["The bands, and so the gap, were made self-consistent with spin–orbit coupling, with no atom moved.", "The crystal has an inversion, which with time reversal keeps every level twofold, so no band's spins are split.", "Coordinates of k are in the reciprocal axes of the conventional cell.", "The remaining notes are on the crystal's structure and ground state.", "The gap in r²SCAN+rVV10 is typically 20 to 30% too narrow, by our tests."], "values": {"r²SCAN_gap_without_the_coupling_eV": 6.21, "r²SCAN_gap_with_the_coupling_eV": 6.21, "valence_top_at": "near k = (0.5, 0.33, 0)", "conduction_bottom_at": "Γ", "valence_spin_splitting_meV": 0, "valence_spin_splitting_coefficient_α_eV_Å": 0, "conduction_spin_splitting_meV": 0, "conduction_spin_splitting_coefficient_α_eV_Å": 0}, "structure": {"cell": {"a": 7.516, "b": 8.372, "c": 11.824, "beta": 107.55}, "sites": [["K", "4e", 0.0675, 0.0228, 0.2893], ["C", "4e", 0.3052, 0.5835, 0.5271], ["C", "4e", 0.408, 0.1656, 0.6046], ["O", "4e", 0.008, 0.7265, 0.3982], ["O", "4e", 0.0543, 0.7041, 0.6127], ["O", "4e", 0.3109, 0.5317, 0.2471], ["O", "4e", 0.4357, 0.1111, 0.3307], ["N", "4e", 0.2353, 0.5969, 0.0269], ["H", "4e", 0.2324, 0.0302, 0.0218], ["H", "4e", 0.2794, 0.2279, 0.6006], ["H", "4e", 0.3577, 0.5964, 0.4513], ["H", "4e", 0.4176, 0.594, 0.6103], ["H", "4e", 0.4348, 0.1644, 0.5191], ["H", "4e", 0.5245, 0.2173, 0.6734], ["S", "4e", 0.1375, 0.7341, 0.518], ["S", "4e", 0.3836, 0.5323, 0.1459]], "relaxed_in": "r²SCAN+rVV10", "starting_structure": "a measured one from the Crystallography Open Database"}, "ground_state": {"method": "r²SCAN+rVV10", "program": "dft", "energy_above_hull_meV_per_atom": 211, "magnetic_order": "none"}, "notes_on_the_results": {"notes": ["Without the coupling, neither edge is a threefold level that lies clear of the other bands, so no split-off energy is given."]}, "run_times": {"this_property": ["r²SCAN single point, 2 runs (64 atoms): 9 s (12 k-points) and 27 s (60 k-points) on 16 vCPUs (AMD EPYC).", "r²SCAN single point with band energies, 2 runs (64 atoms, 12 k-points): 9 s (bands at 14 k-points) and 28 s (bands at 47 k-points) on 16 vCPUs (AMD EPYC).", "r²SCAN+SOC single point with band energies (64 atoms, 12 k-points, with a search for the band edges over many further k-points): 40 s on 16 vCPUs (AMD EPYC).", "Together these used 30 vCPU-minutes."]}}